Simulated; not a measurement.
{"formula": "Tl2Zn(SeO4)2·6H2O", "space_group": "P2_1/c", "property": "orbital make-up of the electronic states", "method": {"name": "r²SCAN, with Löwdin's projections of the states", "program": "our DFT code", "known_error": "In our tests on 61 crystals, our DFT code and VASP agreed within 0.05 eV on a centre and 1 point on a share nine times in ten, but another choice of orbitals often changes a share by 10 to 60% of itself, and typically moves a centre by 0.1 eV, or by 0.3 for an early metal's d and 0.7 for a metal's p."}, "notes": ["Our DFT code projects the states on free atoms' orbitals, made orthogonal by Löwdin's method, and our own script averages over energy, so counts and shares are approximate.", "A shell's centre is the mean energy of the middle 80% of its filled states, over all its element's atoms, and its marks are the means around their 10% and 90% points. Its count includes its share of the bonds, so a formally empty shell has one too.", "What a shell has below the lowest energy that is counted, as in the 2s bands of N, O and F, is left out, so its count can be short.", "In our tests against measurement (in arXiv:1505.05245 and arXiv:2007.11150), r²SCAN put the d states of Zn and Cd 1.6 to 3.2 eV too high.", "Energies are from the valence-band top, and states are counted down to −12 eV, or −17 for Tl 6s and Zn 3d. A shell may have gaps between its marks, so its centre is a mean and needn't be a level. Weight in a distant band can pull a mark far out, and the centre too.", "The shares of the highest filled and the lowest empty state are means over any states that are degenerate with them. Those within 0.3 eV can differ, since a flatter band nearby can outweigh that state.", "The rest of the states lies in shells that aren't named, such as most elements' outer s, or in no orbital, as between the atoms. Most metals' empty p shells aren't projected on, so their neighbours' counts and shares take in part of that weight.", "These states are calculated without spin–orbit coupling, which would split Se 4p and Tl 6p.", "The remaining notes are on the crystal's structure and ground state.", "The gap in r²SCAN is typically 20 to 30% too narrow, by our tests.", "With spin–orbit coupling a gap in r²SCAN is usually too narrow, so it needn't be nearer the real one than the gap without."], "caution": "The crystal's structure or ground state is in some doubt; see the notes after the results.", "structure": {"cell": {"a": 6.32, "b": 12.525, "c": 9.294, "beta": 105.17}, "sites": [["Tl", "4e", 0.3483, 0.1557, 0.6384], ["Zn", "2a", 0, 0, 0], ["H", "4e", 0.0051, 0.1859, 0.8573], ["H", "4e", 0.0669, 0.5966, 0.7649], ["H", "4e", 0.0984, 0.1235, 0.2467], ["H", "4e", 0.3183, 0.0866, 0.2105], ["H", "4e", 0.3256, 0.6399, 0.5254], ["H", "4e", 0.3357, 0.5555, 0.4032], ["Se", "4e", 0.2654, 0.6338, 0.09], ["O", "4e", 0.031, 0.6771, 0.1166], ["O", "4e", 0.0327, 0.1115, 0.834], ["O", "4e", 0.1664, 0.1089, 0.1654], ["O", "4e", 0.2239, 0.5628, 0.9367], ["O", "4e", 0.2951, 0.5646, 0.4974], ["O", "4e", 0.3947, 0.5576, 0.231], ["O", "4e", 0.4247, 0.7368, 0.0813]], "relaxed_in": "r²SCAN", "starting_structure": "a calculated one from the Materials Project"}, "values": {"filled_shells": {"Tl 6s": {"electrons_per_atom": 2.0, "centre_eV": -2.23, "lower_mark_eV": -4.1, "upper_mark_eV": -0.1}, "Tl 6p": {"electrons_per_atom": 0.4, "centre_eV": -2.35, "lower_mark_eV": -5.8, "upper_mark_eV": -1.1}, "Zn 3d": {"electrons_per_atom": 10.0, "centre_eV": -3.49, "lower_mark_eV": -5.1, "upper_mark_eV": -1.4}, "H 1s": {"electrons_per_atom": 0.4, "centre_eV": -6.96, "lower_mark_eV": -7.9, "upper_mark_eV": -4.0}, "Se 4p": {"electrons_per_atom": 1.4, "centre_eV": -5.3, "lower_mark_eV": -6.4, "upper_mark_eV": -4.0}, "O 2p": {"electrons_per_atom": 5.0, "centre_eV": -2.99, "lower_mark_eV": -7.0, "upper_mark_eV": -0.7}}, "shares_within_0.3_eV_of_the_valence_band_top_percent": {"O 2p": 64, "Tl 6s": 31, "Zn 3d": 3, "the rest": 2}, "shares_within_0.3_eV_of_the_conduction_band_bottom_percent": {"Tl 6p": 46, "O 2p": 23, "H 1s": 5, "the rest": 25}, "shares_of_the_highest_filled_state_percent": {"O 2p": 63, "Tl 6s": 32, "Zn 3d": 3, "the rest": 1}, "shares_of_the_lowest_empty_state_percent": {"Tl 6p": 56, "O 2p": 17, "H 1s": 5, "the rest": 22}}, "ground_state": {"method": "r²SCAN", "program": "our DFT code", "energy_above_hull_meV_per_atom": 0, "magnetic_order": "none"}, "notes_on_the_results": {"notes": ["The remaining notes are on the crystal's structure and ground state.", "The ground state's band edges weren't searched for again with spin–orbit coupling, so its gap with that may be too wide."]}, "run_times": {"this_property": ["Our DFT code, r²SCAN single point with density of states (62 atoms, 36 k-points, 315-point k-mesh for the density of states): 4.7 min on 16 vCPUs (AMD EPYC)."]}}